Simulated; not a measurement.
{"material": "amorphous Zr₀.₇Ti₀.₃O₂ on GaP", "family": "amorphous insulators on silicon, germanium and other cubic channels", "design": {"channel": "GaP", "host": "Zr", "guest": "Ti", "share": 0.3, "nitrogen": 0}, "what": "one periodic stack of amorphous Zr₀.₇Ti₀.₃O₂ and GaP(001), with two interfaces", "formula": "Ga48Ti12Zr28O92P40", "method": "A stack is periodic, with two abrupt interfaces on GaP(001), and has no native oxide, interlayer, hydrogen or fixed charge. Both of the channel's faces end in Ga. The insulator has just enough extra anions to take the electrons of the faces' cut bonds. The insulator was melted and quenched between the faces by the learned potential PET-MAD, with every mass set to 25 u, under restraints that keep the channel whole, its back bonds free of anions, the anions apart and the film unpolarised. Then r²SCAN relaxed it for up to about eight steps at one k-point, with the channel's inner planes held, and lined up the two sides by the potentials at their atoms. The insulator's edges are medians over 6 cells of the glass alone, which PET-MAD quenched and r²SCAN relaxed. They are from PBE0 with 1/ε∞ of exact exchange, in one snapshot of PET-MAD's zero-point and 300 K vibrations. The channel's edges are HSE06's at r²SCAN's lattice, with the valence edge raised as spin–orbit coupling raises r²SCAN's. The code is our DFT code, but for the channel's lattice and spin–orbit shift and the glass's ε∞, which are VASP's.", "check_against_measurements": {"summary": "This method failed its check, against internal photoemission from one group on 12 channels and photoemission from seven groups on silicon. Between channels, a change in the insulator's conduction edge over the channel's valence edge was 0.68 eV off (root mean square), where 0.5 was allowed and predicting no change gives 0.70. A change of insulator was 0.69 eV off for electrons, against 0.64, and 0.87 for holes, against 0.92. Without silica, both were about twice as far off as predicting no change. Against internal photoemission, the conduction edges of insulators other than silica lay 0.5 eV too low on silicon, on average, and 0.5 eV too high on germanium. Barriers for holes were 0.7 eV too high on average, and Al₂O₃'s and HfO₂'s on silicon 0.9 to 2.3 eV too high. Nine of the alloy channels weren't compared, SiGe among them. The channel's gap, which the barrier for electrons subtracts, is unchecked, as are the density, the permittivity and the bonds.", "properties": {}}, "caveats": ["The potential feels no long-range field, and it sets where the ions near the interface end up, and so the interface's dipole. Melting eight pairs again in r²SCAN moved their mean barriers by up to 0.7 eV, and the standard errors leave that out.", "A stack has a gap if r²SCAN gives it over 0.3 eV at its one k-point. The others are averaged in, and the mean is unsound if they are the majority.", "By our own rule, a cell is partly crystallised if its cations' strongest Bragg peak is over half a perfect crystal's. Glassy ones have 0.15 to 0.4 of it, and some lie between.", "The hybrid's gaps of these glasses can miss those of real films by about 2 eV either way. Silica's is 9.9 eV against a measured 8.9 (Afanas'ev and Stesmans, 2000)."], "this_stack": {"electron_barrier_ev": 0.345, "hole_barrier_ev": 2.397, "r2scan_gap_at_one_k_point_ev": 1.823}, "mean_of_all_stacks": {"electron_barrier_ev": 0.54, "hole_barrier_ev": 2.2, "percent_with_a_gap": 100.0}, "partly_crystallised": false, "strongest_bragg_peak_of_the_cations": 0.325, "mean_atom_of_the_channel_faces": {"bonds_to_insulator_anions": 2.062, "bonds_to_insulator_cations": 0.062, "bonds_along_the_face": 0.0, "share_with_under_four_bonds": 0.0}, "largest_force_left_ev_angstrom": 0.111, "quench_ps": 13.8, "structure_from_learned_potential": {"lattice_angstrom": [[10.9, 0.0, 0.0], [0.0, 10.9, 0.0], [0.0, 0.0, 30.05]], "sites_fractional": [["Ga", 0.982, 0.0034, 0.4562], ["Ga", 0.2711, 0.2763, 0.4447], ["Ga", 0.0501, 0.5367, 0.4531], ["Ga", 0.267, 0.7697, 0.454], ["Ga", 0.5005, 0.9975, 0.4577], ["Ga", 0.7152, 0.2169, 0.4582], ["Ga", 0.4985, 0.4817, 0.4458], ["Ga", 0.7849, 0.7688, 0.4617], ["P", 0.1316, 0.3891, 0.4044], ["P", 0.3807, 0.123, 0.4083], ["P", 0.1296, 0.8897, 0.4117], ["P", 0.384, 0.6332, 0.4088], ["P", 0.6334, 0.3652, 0.4065], ["P", 0.8682, 0.1275, 0.4095], ["P", 0.635, 0.8728, 0.414], ["P", 0.8861, 0.6295, 0.413], ["Ga", 0.9994, 0.2526, 0.3639], ["Ga", 0.2518, 0.0048, 0.3631], ["Ga", 0.0053, 0.7566, 0.3651], ["Ga", 0.2587, 0.5103, 0.361], ["Ga", 0.5018, 0.2485, 0.3619], ["Ga", 0.7498, 0.9981, 0.3639], ["Ga", 0.51, 0.7556, 0.3642], ["Ga", 0.7571, 0.503, 0.3648], ["P", 0.125, 0.125, 0.3174], ["P", 0.375, 0.375, 0.3174], ["P", 0.125, 0.625, 0.3174], ["P", 0.375, 0.875, 0.3174], ["P", 0.625, 0.125, 0.3174], ["P", 0.875, 0.375, 0.3174], ["P", 0.625, 0.625, 0.3174], ["P", 0.875, 0.875, 0.3174], ["Ga", 0.0, 0.0, 0.272], ["Ga", 0.25, 0.25, 0.272], ["Ga", 0.0, 0.5, 0.272], ["Ga", 0.25, 0.75, 0.272], ["Ga", 0.5, 0.0, 0.272], ["Ga", 0.75, 0.25, 0.272], ["Ga", 0.5, 0.5, 0.272], ["Ga", 0.75, 0.75, 0.272], ["P", 0.125, 0.375, 0.2267], ["P", 0.375, 0.125, 0.2267], ["P", 0.125, 0.875, 0.2267], ["P", 0.375, 0.625, 0.2267], ["P", 0.625, 0.375, 0.2267], ["P", 0.875, 0.125, 0.2267], ["P", 0.625, 0.875, 0.2267], ["P", 0.875, 0.625, 0.2267], ["Ga", 0.0, 0.25, 0.1814], ["Ga", 0.25, 0.0, 0.1814], ["Ga", 0.0, 0.75, 0.1814], ["Ga", 0.25, 0.5, 0.1814], ["Ga", 0.5, 0.25, 0.1814], ["Ga", 0.75, 0.0, 0.1814], ["Ga", 0.5, 0.75, 0.1814], ["Ga", 0.75, 0.5, 0.1814], ["P", 0.125, 0.125, 0.136], ["P", 0.375, 0.375, 0.136], ["P", 0.125, 0.625, 0.136], ["P", 0.375, 0.875, 0.136], ["P", 0.625, 0.125, 0.136], ["P", 0.875, 0.375, 0.136], ["P", 0.625, 0.625, 0.136], ["P", 0.875, 0.875, 0.136], ["Ga", 0.9987, 0.0027, 0.088], ["Ga", 0.2509, 0.2511, 0.0889], ["Ga", 0.0048, 0.4913, 0.0881], ["Ga", 0.2596, 0.7428, 0.0897], ["Ga", 0.5007, 0.9964, 0.0899], ["Ga", 0.7569, 0.2488, 0.0891], ["Ga", 0.5001, 0.4968, 0.0915], ["Ga", 0.7566, 0.7499, 0.0884], ["P", 0.1314, 0.3672, 0.035], ["P", 0.3728, 0.1199, 0.0453], ["P", 0.1372, 0.8702, 0.0463], ["P", 0.385, 0.6156, 0.042], ["P", 0.6253, 0.3792, 0.0467], ["P", 0.8709, 0.1233, 0.042], ["P", 0.6235, 0.8722, 0.0415], ["P", 0.887, 0.6222, 0.0431], ["Ga", 0.025, 0.2077, 0.9931], ["Ga", 0.2439, 0.0022, 0.9971], ["Ga", 0.0321, 0.7351, 0.0], ["Ga", 0.2468, 0.5157, 0.9924], ["Ga", 0.5097, 0.238, 0.0041], ["Ga", 0.6888, 0.9884, 0.98], ["Ga", 0.5277, 0.7223, 0.9945], ["Ga", 0.7387, 0.5168, 0.0006], ["O", 0.3, 0.2743, 0.7613], ["Zr", 0.1694, 0.9813, 0.669], ["Zr", 0.7586, 0.9737, 0.7032], ["O", 0.5702, 0.4934, 0.5028], ["Zr", 0.9773, 0.2826, 0.5256], ["Ti", 0.3318, 0.3291, 0.9121], ["O", 0.4784, 0.7714, 0.5891], ["O", 0.1495, 0.2292, 0.572], ["O", 0.0709, 0.3192, 0.7505], ["Ti", 0.066, 0.2309, 0.8714], ["Zr", 0.7877, 0.7365, 0.9103], ["O", 0.2524, 0.7345, 0.572], ["O", 0.6405, 0.73, 0.8693], ["O", 0.0932, 0.4971, 0.6029], ["O", 0.0811, 0.0471, 0.9774], ["O", 0.3919, 0.6826, 0.8679], ["O", 0.7129, 0.0543, 0.8187], ["O", 0.1285, 0.5427, 0.7226], ["O", 0.8873, 0.6046, 0.882], ["Zr", 0.4523, 0.2795, 0.8089], ["Ti", 0.3804, 0.6356, 0.5987], ["O", 0.3542, 0.5351, 0.7463], ["Zr", 0.267, 0.6743, 0.7134], ["Zr", 0.5211, 0.1454, 0.5826], ["O", 0.8308, 0.0412, 0.9477], ["O", 0.8212, 0.2939, 0.4966], ["O", 0.0872, 0.151, 0.6626], ["O", 0.4158, 0.3087, 0.961], ["O", 0.1596, 0.21, 0.4838], ["O", 0.9916, 0.0843, 0.5154], ["Zr", 0.2025, 0.4335, 0.7798], ["O", 0.1072, 0.0372, 0.7345], ["O", 0.948, 0.1275, 0.8296], ["O", 0.521, 0.7785, 0.7834], ["Zr", 0.2463, 0.0767, 0.7763], ["O", 0.269, 0.3474, 0.6579], ["Zr", 0.5642, 0.9592, 0.8014], ["O", 0.4811, 0.1527, 0.6486], ["O", 0.9939, 0.7315, 0.5724], ["O", 0.2074, 0.2175, 0.9136], ["Zr", 0.1219, 0.6005, 0.5509], ["O", 0.1667, 0.9444, 0.5396], ["O", 0.0246, 0.8312, 0.807], ["O", 0.5134, 0.5293, 0.5832], ["Ti", 0.166, 0.7852, 0.8307], ["O", 0.7892, 0.5737, 0.7375], ["O", 0.2523, 0.6979, 0.7874], ["Ti", 0.1951, 0.1141, 0.5327], ["O", 0.6392, 0.8746, 0.936], ["O", 0.73, 0.6953, 0.5118], ["O", 0.3229, 0.0827, 0.7061], ["O", 0.2987, 0.5217, 0.5527], ["O", 0.6973, 0.4187, 0.6784], ["O", 0.9549, 0.3478, 0.6751], ["O", 0.6315, 0.3179, 0.8069], ["Zr", 0.4577, 0.9644, 0.6793], ["Zr", 0.986, 0.759, 0.6435], ["O", 0.1429, 0.6282, 0.8674], ["O", 0.753, 0.8466, 0.7719], ["Zr", 0.9577, 0.4778, 0.7282], ["O", 0.876, 0.0425, 0.7486], ["O", 0.5962, 0.5584, 0.7838], ["O", 0.3496, 0.8445, 0.7081], ["Ti", 0.6653, 0.7044, 0.7571], ["O", 0.1573, 0.6536, 0.9685], ["Zr", 0.268, 0.0249, 0.8846], ["O", 0.4188, 0.7446, 0.9464], ["O", 0.6817, 0.2184, 0.5888], ["O", 0.2556, 0.9314, 0.8177], ["Ti", 0.4288, 0.431, 0.5351], ["O", 0.9753, 0.2367, 0.9325], ["O", 0.195, 0.1575, 0.8321], ["O", 0.3761, 0.384, 0.4747], ["O", 0.9324, 0.2851, 0.5893], ["Zr", 0.3833, 0.2578, 0.6946], ["O", 0.2895, 0.4972, 0.9304], ["Zr", 0.7887, 0.299, 0.6322], ["O", 0.599, 0.1174, 0.4837], ["Ti", 0.5162, 0.8098, 0.8985], ["Ti", 0.6526, 0.8669, 0.593], ["O", 0.8433, 0.8307, 0.6739], ["Zr", 0.8841, 0.9515, 0.8146], ["Zr", 0.4254, 0.6197, 0.806], ["O", 0.813, 0.1414, 0.675], ["O", 0.5191, 0.3188, 0.7323], ["Zr", 0.7839, 0.2389, 0.9422], ["O", 0.0768, 0.0302, 0.8893], ["O", 0.0123, 0.5244, 0.7955], ["O", 0.7726, 0.4768, 0.6005], ["O", 0.6317, 0.1494, 0.9744], ["O", 0.8642, 0.8856, 0.8781], ["O", 0.4704, 0.9384, 0.8631], ["O", 0.327, 0.9985, 0.9451], ["Zr", 0.6797, 0.5707, 0.555], ["O", 0.3667, 0.4436, 0.823], ["O", 0.3401, 0.6217, 0.6549], ["Zr", 0.3529, 0.8953, 0.5585], ["O", 0.3828, 0.8729, 0.486], ["O", 0.9076, 0.8718, 0.4859], ["O", 0.1552, 0.6559, 0.4809], ["O", 0.9242, 0.5939, 0.6683], ["O", 0.1431, 0.3825, 0.8507], ["O", 0.4336, 0.2954, 0.5641], ["Zr", 0.972, 0.9162, 0.5538], ["Zr", 0.7955, 0.2381, 0.8272], ["O", 0.0377, 0.9351, 0.6198], ["O", 0.5851, 0.9925, 0.7296], ["O", 0.5448, 0.9672, 0.5603], ["O", 0.2125, 0.8327, 0.893], ["O", 0.0301, 0.4641, 0.5098], ["O", 0.7031, 0.7013, 0.6058], ["O", 0.9247, 0.3499, 0.8574], ["O", 0.3564, 0.0852, 0.5407], ["O", 0.6267, 0.9427, 0.6458], ["O", 0.6696, 0.6467, 0.9679], ["O", 0.7887, 0.4084, 0.9596], ["O", 0.3192, 0.962, 0.6258], ["Ti", 0.2608, 0.6737, 0.9124], ["O", 0.1248, 0.7925, 0.6834], ["Zr", 0.1049, 0.3273, 0.629], ["Zr", 0.7414, 0.5967, 0.6623], ["Zr", 0.975, 0.1815, 0.718], ["O", 0.4387, 0.0937, 0.7914], ["O", 0.8339, 0.3254, 0.758], ["O", 0.9432, 0.809, 0.9539], ["Zr", 0.6697, 0.4127, 0.7485], ["Ti", 0.0065, 0.5083, 0.8547], ["O", 0.7134, 0.2331, 0.8846], ["Ti", 0.9731, 0.9689, 0.9321], ["O", 0.7988, 0.9253, 0.5748], ["O", 0.4226, 0.2379, 0.8721], ["O", 0.622, 0.7059, 0.6999]]}, "structure_after_r2scan": {"lattice_angstrom": [[10.9, 0.0, 0.0], [0.0, 10.9, 0.0], [0.0, 0.0, 30.05]], "sites_fractional": [["Ga", 0.9734, 0.0013, 0.4568], ["Ga", 0.2616, 0.2742, 0.4465], ["Ga", 0.0427, 0.5343, 0.4537], ["Ga", 0.2572, 0.7653, 0.4552], ["Ga", 0.4952, 0.9989, 0.4583], ["Ga", 0.7054, 0.2163, 0.4588], ["Ga", 0.4878, 0.479, 0.4478], ["Ga", 0.7769, 0.7657, 0.4623], ["P", 0.1269, 0.3885, 0.4045], ["P", 0.3743, 0.1228, 0.4093], ["P", 0.1232, 0.8886, 0.4124], ["P", 0.378, 0.6316, 0.4098], ["P", 0.6262, 0.3662, 0.4079], ["P", 0.8613, 0.1277, 0.4102], ["P", 0.6292, 0.8719, 0.4148], ["P", 0.8808, 0.6284, 0.4133], ["Ga", 0.9965, 0.2504, 0.3639], ["Ga", 0.2484, 0.0017, 0.3633], ["Ga", 0.0021, 0.7544, 0.3651], ["Ga", 0.2563, 0.5081, 0.3611], ["Ga", 0.4992, 0.2471, 0.3622], ["Ga", 0.7469, 0.9965, 0.364], ["Ga", 0.5059, 0.7529, 0.3644], ["Ga", 0.7537, 0.5009, 0.3649], ["P", 0.125, 0.125, 0.3174], ["P", 0.375, 0.375, 0.3174], ["P", 0.125, 0.625, 0.3174], ["P", 0.375, 0.875, 0.3174], ["P", 0.625, 0.125, 0.3174], ["P", 0.875, 0.375, 0.3174], ["P", 0.625, 0.625, 0.3174], ["P", 0.875, 0.875, 0.3174], ["Ga", 0.0, 0.0, 0.272], ["Ga", 0.25, 0.25, 0.272], ["Ga", 0.0, 0.5, 0.272], ["Ga", 0.25, 0.75, 0.272], ["Ga", 0.5, 0.0, 0.272], ["Ga", 0.75, 0.25, 0.272], ["Ga", 0.5, 0.5, 0.272], ["Ga", 0.75, 0.75, 0.272], ["P", 0.125, 0.375, 0.2267], ["P", 0.375, 0.125, 0.2267], ["P", 0.125, 0.875, 0.2267], ["P", 0.375, 0.625, 0.2267], ["P", 0.625, 0.375, 0.2267], ["P", 0.875, 0.125, 0.2267], ["P", 0.625, 0.875, 0.2267], ["P", 0.875, 0.625, 0.2267], ["Ga", 0.0, 0.25, 0.1814], ["Ga", 0.25, 0.0, 0.1814], ["Ga", 0.0, 0.75, 0.1814], ["Ga", 0.25, 0.5, 0.1814], ["Ga", 0.5, 0.25, 0.1814], ["Ga", 0.75, 0.0, 0.1814], ["Ga", 0.5, 0.75, 0.1814], ["Ga", 0.75, 0.5, 0.1814], ["P", 0.125, 0.125, 0.136], ["P", 0.375, 0.375, 0.136], ["P", 0.125, 0.625, 0.136], ["P", 0.375, 0.875, 0.136], ["P", 0.625, 0.125, 0.136], ["P", 0.875, 0.375, 0.136], ["P", 0.625, 0.625, 0.136], ["P", 0.875, 0.875, 0.136], ["Ga", 0.997, 0.0037, 0.0885], ["Ga", 0.2485, 0.2525, 0.0888], ["Ga", 0.0033, 0.492, 0.0882], ["Ga", 0.2568, 0.7442, 0.0898], ["Ga", 0.4986, 0.9981, 0.0899], ["Ga", 0.7532, 0.25, 0.089], ["Ga", 0.4971, 0.4987, 0.0918], ["Ga", 0.7541, 0.7507, 0.0888], ["P", 0.1246, 0.3659, 0.0352], ["P", 0.368, 0.1199, 0.0449], ["P", 0.132, 0.8703, 0.0466], ["P", 0.378, 0.6139, 0.0423], ["P", 0.6184, 0.3786, 0.0468], ["P", 0.8638, 0.119, 0.0428], ["P", 0.6182, 0.8697, 0.0425], ["P", 0.882, 0.6221, 0.0439], ["Ga", 0.0138, 0.206, 0.9938], ["Ga", 0.2342, 0.004, 0.9972], ["Ga", 0.0237, 0.7363, 0.0007], ["Ga", 0.238, 0.5146, 0.9924], ["Ga", 0.5008, 0.2401, 0.0029], ["Ga", 0.6844, 0.9896, 0.9824], ["Ga", 0.5208, 0.7203, 0.9958], ["Ga", 0.7335, 0.5153, 0.0019], ["O", 0.2791, 0.2712, 0.7617], ["Zr", 0.1502, 0.9748, 0.6693], ["Zr", 0.7377, 0.9751, 0.7036], ["O", 0.5548, 0.494, 0.5053], ["Zr", 0.9636, 0.281, 0.5256], ["Ti", 0.3184, 0.3286, 0.9099], ["O", 0.4621, 0.7684, 0.5908], ["O", 0.1332, 0.2269, 0.5727], ["O", 0.0484, 0.3151, 0.7514], ["Ti", 0.0469, 0.2253, 0.8718], ["Zr", 0.7746, 0.7365, 0.9127], ["O", 0.2364, 0.7313, 0.5739], ["O", 0.627, 0.7303, 0.8723], ["O", 0.0725, 0.4965, 0.6041], ["O", 0.07, 0.0457, 0.9788], ["O", 0.3775, 0.6777, 0.8699], ["O", 0.6897, 0.05, 0.8201], ["O", 0.1056, 0.5422, 0.7257], ["O", 0.8728, 0.6009, 0.8861], ["Zr", 0.4315, 0.272, 0.8087], ["Ti", 0.3629, 0.634, 0.601], ["O", 0.3271, 0.5301, 0.7502], ["Zr", 0.2432, 0.6735, 0.7156], ["Zr", 0.503, 0.1415, 0.5834], ["O", 0.823, 0.0421, 0.9483], ["O", 0.8062, 0.2939, 0.4986], ["O", 0.0695, 0.1483, 0.6631], ["O", 0.4092, 0.3055, 0.9574], ["O", 0.1466, 0.2076, 0.4845], ["O", 0.9776, 0.083, 0.5165], ["Zr", 0.1782, 0.4262, 0.7817], ["O", 0.0842, 0.0307, 0.7346], ["O", 0.924, 0.1192, 0.8341], ["O", 0.4991, 0.7724, 0.7849], ["Zr", 0.2238, 0.074, 0.7756], ["O", 0.2466, 0.3487, 0.6594], ["Zr", 0.5425, 0.9538, 0.8018], ["O", 0.4606, 0.149, 0.6495], ["O", 0.978, 0.7299, 0.5729], ["O", 0.1921, 0.2231, 0.9142], ["Zr", 0.1062, 0.5983, 0.5519], ["O", 0.1509, 0.9421, 0.5418], ["O", 0.0065, 0.8313, 0.8086], ["O", 0.4973, 0.5293, 0.5853], ["Ti", 0.1494, 0.7887, 0.8324], ["O", 0.7657, 0.569, 0.7387], ["O", 0.2363, 0.7034, 0.7889], ["Ti", 0.1793, 0.111, 0.5336], ["O", 0.6283, 0.877, 0.9383], ["O", 0.7198, 0.6946, 0.5129], ["O", 0.3014, 0.0826, 0.7065], ["O", 0.2817, 0.5176, 0.556], ["O", 0.6766, 0.4123, 0.6795], ["O", 0.9357, 0.3458, 0.6758], ["O", 0.6097, 0.3148, 0.8081], ["Zr", 0.435, 0.9622, 0.68], ["Zr", 0.9616, 0.7569, 0.6436], ["O", 0.126, 0.6281, 0.8679], ["O", 0.7299, 0.8419, 0.7743], ["Zr", 0.9357, 0.4756, 0.7291], ["O", 0.8522, 0.0446, 0.7504], ["O", 0.5741, 0.5542, 0.7852], ["O", 0.3189, 0.8492, 0.7101], ["Ti", 0.6433, 0.6998, 0.758], ["O", 0.1485, 0.6533, 0.9697], ["Zr", 0.266, 0.0368, 0.8841], ["O", 0.4113, 0.7442, 0.9485], ["O", 0.6642, 0.2119, 0.5904], ["O", 0.2375, 0.9355, 0.8194], ["Ti", 0.4131, 0.43, 0.5376], ["O", 0.9638, 0.2351, 0.9334], ["O", 0.1687, 0.1616, 0.83], ["O", 0.3651, 0.3821, 0.477], ["O", 0.9156, 0.2848, 0.5895], ["Zr", 0.3627, 0.2569, 0.6943], ["O", 0.2758, 0.4938, 0.9308], ["Zr", 0.7713, 0.2971, 0.6321], ["O", 0.5902, 0.1173, 0.4856], ["Ti", 0.5037, 0.8117, 0.9011], ["Ti", 0.6356, 0.8643, 0.5943], ["O", 0.824, 0.8329, 0.6761], ["Zr", 0.8619, 0.9463, 0.8154], ["Zr", 0.4039, 0.6138, 0.8082], ["O", 0.7947, 0.1398, 0.6756], ["O", 0.497, 0.3149, 0.7337], ["Zr", 0.7724, 0.2384, 0.941], ["O", 0.0716, 0.0343, 0.891], ["O", 0.9871, 0.5212, 0.7969], ["O", 0.7516, 0.4737, 0.6022], ["O", 0.6269, 0.1506, 0.9763], ["O", 0.8518, 0.8844, 0.8795], ["O", 0.4535, 0.937, 0.8642], ["O", 0.3154, 0.0038, 0.9447], ["Zr", 0.6641, 0.5707, 0.5555], ["O", 0.35, 0.4335, 0.8273], ["O", 0.3253, 0.6232, 0.6583], ["Zr", 0.338, 0.8903, 0.5581], ["O", 0.3695, 0.8667, 0.4884], ["O", 0.8979, 0.8703, 0.4868], ["O", 0.1453, 0.6531, 0.4827], ["O", 0.9002, 0.5928, 0.67], ["O", 0.1231, 0.385, 0.8514], ["O", 0.4177, 0.2948, 0.5674], ["Zr", 0.9556, 0.9142, 0.554], ["Zr", 0.7735, 0.2324, 0.8276], ["O", 0.0183, 0.9318, 0.621], ["O", 0.5638, 0.9874, 0.7302], ["O", 0.5287, 0.9638, 0.561], ["O", 0.1997, 0.8315, 0.894], ["O", 0.0184, 0.4611, 0.5103], ["O", 0.687, 0.6993, 0.6075], ["O", 0.9055, 0.3439, 0.8583], ["O", 0.3406, 0.0827, 0.5419], ["O", 0.6053, 0.9403, 0.6469], ["O", 0.6647, 0.6467, 0.9698], ["O", 0.7839, 0.4033, 0.9623], ["O", 0.3005, 0.9577, 0.6266], ["Ti", 0.2425, 0.6723, 0.9121], ["O", 0.1026, 0.7846, 0.6831], ["Zr", 0.0847, 0.325, 0.6292], ["Zr", 0.7177, 0.5907, 0.6633], ["Zr", 0.9551, 0.1778, 0.7178], ["O", 0.417, 0.0877, 0.7908], ["O", 0.8122, 0.3222, 0.7594], ["O", 0.9327, 0.8106, 0.9553], ["Zr", 0.648, 0.4083, 0.7496], ["Ti", 0.9862, 0.5038, 0.8558], ["O", 0.692, 0.2356, 0.8848], ["Ti", 0.9646, 0.9691, 0.9319], ["O", 0.7836, 0.9204, 0.5773], ["O", 0.3929, 0.2112, 0.8703], ["O", 0.5993, 0.7007, 0.7009]]}, "definitions": "The barrier for holes is the channel's valence edge less the insulator's, and that for electrons is the insulator's conduction edge less the channel's. By our own rule, the glass's valence edge passes over one filled level for every 20 anions, which in oxides usually puts it 0.2 to 0.7 eV under the highest, and with nitrogen can put it further. Its conduction edge passes over up to as many empty levels that are spread over fewer than ten atoms.", "run_times": ["r²SCAN and HSE06 on the channel's crystal in our DFT code (8 atoms): 15 s on 16 vCPUs (AMD EPYC).", "melt, quench and vibrations of the glass with PET-MAD, 6 runs (99 atoms): 1,515 to 1,631 s each on 4 vCPUs (AMD EPYC).", "r²SCAN relaxation of the glass in our DFT code, 6 runs (99 atoms): 95 to 451 s each on 16 vCPUs (AMD EPYC, Intel Xeon).", "levels of the glass in our DFT code, once with HSE06 and twice with dielectric-dependent PBE0, 6 runs (99 atoms): 178 to 382 s each on 16 vCPUs (AMD EPYC, Intel Xeon).", "melt and quench of the insulator on the channel with PET-MAD, 10 runs (220 atoms): 742 to 2,290 s each on 16 vCPUs (AMD EPYC, Intel Xeon).", "r²SCAN relaxation of the stack in our DFT code, 10 runs (220 atoms): 167 to 318 s each on 16 vCPUs (AMD EPYC, Intel Xeon)."]}